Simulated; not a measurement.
{"material": "GaN with Mg on 6.25% of the cation sites and W on 2.08% of the cation sites, stress-free", "series": ["GaN with 3n Mg on cation sites and n W on cation sites, in a cell of 48 formula units, stress-free: the number n changes"], "method": "Plane-wave PAW DFT in our DFT code, with static nuclei, in a neutral periodic cell of 48 formula units, Ga44Mg3WN48. Structures were searched with the learned potential PET-MAD, which also proposed the steps, and relaxed on r²SCAN+rVV10's forces at the k-point (¼, ¼, ¼). Values in r²SCAN, PBEsol and LDA are each relaxed again in that functional, on its own lattice, and HSE06's are single points on the r²SCAN+rVV10 structures. Energies, gaps and charges are taken on four k-points that include Γ, after a search for lower electronic states, which also tries spin in the main method, and in the others if the gap is narrow. A gap is between the last filled and the first empty level there, a defect's included. The smooth cutoff is centred at 570 eV, or 510 eV in HSE06. The cell's size and c/a are free, and it keeps its hexagonal shape. The cations are in one fixed quasi-random arrangement. Coordinations are Hoppe's effective ones, with their weighted bond lengths. The dopants' and vacancies' sites aren't searched again in the reversed state, so it can differ in energy. Uniform reversal is a climbing elastic band on which the columns of atoms along c are held in step. The atoms are otherwise free. A barrier is its top over the starting state. That top wasn't tested for a second unstable direction, so a lower way may lie beside it. The polarisation is half the charge that a reversal moves along c, by Berry phases. Those phases, and the images' and the reversed state's energies, are at (¼, ¼, ¼). The steepest slope is the field along c at which the band's own path would run downhill throughout. Nothing is relaxed in a field, so it only estimates the intrinsic coercive field. Real films switch by nuclei and moving walls, at lower fields. The free path holds no atoms, and its barrier depends on the cell's size. It was searched with PET-MAD, on which its way between the saddles rests. The other methods have only the saddle that is highest in the main one.", "known_errors": ["The checks against measurements give mean differences, for r²SCAN+rVV10 unless another method is named. Our marks were set beforehand. A value's is in brackets, and changes between compositions or stresses have to be within 50% of their size, with 80% going the right way.", "The polarisation, against the remanent one of AlScN, AlBN, AlYN, AlGdN, GaScN and ZnMgO films: 7% off on 15 values (mark 10%); the changes are 37% off; 6 of 6 go the right way. This met our marks.", "The steepest slope of a uniform reversal's energy against its polarisation, in stress-free cells, against alloy films' coercive fields: 4.0 times as large on 9 values (mark 50%). This missed our marks. In clamped AlScN it's 6 times. Films switch by nuclei and moving walls.", "That slope's relative changes, against those of coercive fields: the changes are 39% off; 12 of 14 go the right way. This met our marks.", "Barriers have no measured values. Other dopants weren't checked, nor the effects of vacancies.", "VASP's r²SCAN+rVV10 differs by 1% on 6 barriers (of 228 meV per formula unit on average).", "In undoped crystals, on 24 barriers (of 409 meV per formula unit on average), the differences from the RPA are 3% for r²SCAN+rVV10, 4% for r²SCAN, 8% for PBEsol, 4% for LDA and 2% for HSE06.", "The free path is searched twice, the second time harder, and the lower sound one is kept. ", "Our DFT code warns that the Berry phases' mesh is coarse, but 2×2×4 k-points changed 7 polarisations by 0.2% at most.", "Another quasi-random arrangement of the dopants changed 12 uniform barriers by 4% on average, and 19 meV per formula unit at most."], "starting_state": {"r²SCAN+rVV10": {"a_A": 3.195, "c_A": 5.184, "c_over_a": 1.623, "mean_u": 0.3778, "least_and_most_buckling_of_a_column_A": [0.55, 0.68], "volume_per_cation_site_A3": 22.91, "by_element": {"Ga": {"coordination": 3.9, "bond_A": 1.944, "bader_charge_e": 1.66}, "Mg": {"coordination": 3.9, "bond_A": 2.037, "bader_charge_e": 1.7}, "W": {"coordination": 4.0, "bond_A": 1.874, "bader_charge_e": 2.49}, "N": {"coordination": 3.9, "bond_A": 1.948, "bader_charge_e": -1.68}}}, "gap_eV": {"r²SCAN+rVV10": 1.8, "HSE06": 2.6}}, "uniform_reversal": {"by the layered hexagonal structure": {"motion": "Each buckled layer flattens, and buckles the other way.", "barrier_meV_per_formula_unit": {"r²SCAN+rVV10": 412.7, "r²SCAN": 419.9, "PBEsol": 392.2, "LDA": 406.0, "HSE06": 415.6}, "polarisation_uC_per_cm2": {"r²SCAN+rVV10": 132.4, "r²SCAN": 131.8, "PBEsol": 132.0, "LDA": 134.7}, "steepest_slope_as_a_field_there_and_back_MV_per_cm": {"r²SCAN+rVV10": [36.2, 37.4], "r²SCAN": [36.0, 36.7], "PBEsol": [34.6, 35.6], "LDA": [35.7, 37.0]}, "reversed_state's_energy_meV_per_formula_unit": {"r²SCAN+rVV10": -3.0, "r²SCAN": -3.0, "PBEsol": -3.0, "LDA": -3.1}, "r²SCAN+rVV10": {"anions'_mean_travel_against_the_cations_A": 1.268, "effective_charge_of_an_anion_over_that_travel_e": -2.99, "images": {"charge_switched_uC_per_cm2": [0.0, 6.8, 17.8, 35.9, 62.5, 95.9, 133.9, 168.6, 200.8, 227.5, 246.4, 257.8, 264.7], "energy_meV_per_formula_unit": [0.0, 21.8, 78.9, 164.6, 271.7, 370.9, 413.2, 377.1, 283.3, 172.8, 81.0, 20.1, -3.0], "largest_force_left_eV_per_A": 0.06}}, "top": {"r²SCAN+rVV10": {"a_A": 3.321, "c_A": 4.67, "c_over_a": 1.406, "mean_u": 0.5009, "least_and_most_buckling_of_a_column_A": [-0.02, 0.0], "volume_per_cation_site_A3": 22.31, "by_element": {"Ga": {"coordination": 3.6, "bond_A": 1.946, "bader_charge_e": 1.7}, "Mg": {"coordination": 4.1, "bond_A": 2.066, "bader_charge_e": 1.71}, "W": {"coordination": 4.1, "bond_A": 1.909, "bader_charge_e": 2.53}, "N": {"coordination": 3.6, "bond_A": 1.95, "bader_charge_e": -1.72}}}, "gap_eV": {"r²SCAN+rVV10": 1.65, "HSE06": 2.4}}}}, "lowest_free_path_found": {"search": "PET-MAD relaxed 10 paths, towards 1 reversed state. The one that was kept, by its r²SCAN+rVV10 top, began as the route by the layered hexagonal structure, taken by single columns. It has 20 high summits in PET-MAD, of which r²SCAN+rVV10 refined 1.", "barrier_meV_per_formula_unit": {"r²SCAN+rVV10": 107.0, "r²SCAN": 101.3, "PBEsol": 100.4, "LDA": 107.4, "HSE06": 97.6}, "r²SCAN+rVV10": {"barrier_eV_per_cell": 5.14, "barrier_over_the_lowest_uniform_one": 0.26, "columns_at_the_top": {"under a fifth of the way": 8, "on their way": 1, "over four fifths of the way": 15}}, "top": {"r²SCAN+rVV10": {"a_A": 3.207, "c_A": 5.265, "c_over_a": 1.642, "mean_u": 0.5363, "least_and_most_buckling_of_a_column_A": [-0.7, 0.69], "volume_per_cation_site_A3": 23.45, "by_element": {"Ga": {"coordination": 3.9, "bond_A": 1.94, "bader_charge_e": 1.67}, "Mg": {"coordination": 3.9, "bond_A": 2.045, "bader_charge_e": 1.7}, "W": {"coordination": 4.0, "bond_A": 1.872, "bader_charge_e": 2.5}, "N": {"coordination": 3.9, "bond_A": 1.944, "bader_charge_e": -1.69}}}, "gap_eV": {"r²SCAN+rVV10": 1.87, "HSE06": 2.66}}}, "changes": {"from": "GaN, stress-free", "the barrier to uniform reversal by the layered hexagonal structure, in meV per formula unit": {"r²SCAN+rVV10": -77.5, "r²SCAN": -75.5, "PBEsol": -75.9, "LDA": -81.0, "HSE06": -74.1, "methods_agree_on_the_sign": "yes"}, "the barrier on the lowest free path found, in meV per formula unit": {"r²SCAN+rVV10": -19.2, "r²SCAN": -18.7, "PBEsol": -18.1, "LDA": -19.2, "HSE06": -18.8, "methods_agree_on_the_sign": "yes"}, "the polarisation that reverses by the layered hexagonal structure, in μC/cm²": {"r²SCAN+rVV10": -1.8, "r²SCAN": -1.7, "PBEsol": -1.7, "LDA": -1.9, "methods_agree_on_the_sign": "yes"}}, "r²SCAN+rVV10_structure_at_the_top_by_the_layered_hexagonal_structure": {"cell_A": [[9.964, 0.0, 0.0], [0.0, 11.505, 0.0], [0.0, 0.0, 9.34]], "fractional_positions": {"Ga": "0.0025 0.9986 0.9692; 0.1688 0.2515 0.9648; 0.0016 0.1660 0.2161; 0.1641 0.4161 0.2292; 0.9967 0.9990 0.4692; 0.1627 0.2510 0.4732; 0.0000 0.1649 0.7223; 0.1634 0.4163 0.7094; 0.0023 0.5011 0.9663; 0.1687 0.7507 0.9674; 0.0019 0.6677 0.2165; 0.1668 0.9166 0.2281; 0.9959 0.5010 0.4723; 0.1625 0.7506 0.4709; 0.9982 0.6691 0.7222; 0.1663 0.9169 0.7103; 0.3335 0.9992 0.9678; 0.4976 0.2488 0.9839; 0.3277 0.1647 0.2282; 0.4980 0.4141 0.2271; 0.5026 0.2468 0.4535; 0.3301 0.1638 0.7101; 0.3320 0.5018 0.9830; 0.4981 0.7504 0.9773; 0.3318 0.6707 0.2307; 0.4971 0.9190 0.2282; 0.5036 0.7507 0.4614; 0.3346 0.6722 0.7078; 0.4996 0.9158 0.7103; 0.6640 0.9975 0.9688; 0.8336 0.2494 0.9659; 0.6703 0.1640 0.2165; 0.8375 0.4118 0.2155; 0.6696 0.9980 0.4698; 0.8336 0.2493 0.4729; 0.6693 0.1633 0.7224; 0.8354 0.4163 0.7234; 0.6661 0.5006 0.9914; 0.8333 0.7499 0.9796; 0.8359 0.9187 0.2159; 0.6726 0.5014 0.4458; 0.8332 0.7501 0.4591; 0.6673 0.6718 0.7222; 0.8337 0.9154 0.7229", "Mg": "0.3329 0.9995 0.4708; 0.3324 0.5011 0.4561; 0.6662 0.6692 0.2168", "W": "0.5023 0.4165 0.7103", "N": "0.0014 0.0018 0.2156; 0.1663 0.2516 0.2181; 0.9983 0.1654 0.4706; 0.1576 0.4158 0.4751; 0.9995 0.9999 0.7238; 0.1657 0.2502 0.7210; 0.0009 0.1677 0.9686; 0.1693 0.4180 0.9635; 0.9992 0.4991 0.2153; 0.1669 0.7494 0.2183; 0.9979 0.6648 0.4693; 0.1571 0.9143 0.4692; 0.9992 0.5019 0.7244; 0.1654 0.7498 0.7211; 0.0007 0.6671 0.9702; 0.1678 0.9162 0.9700; 0.3314 0.0023 0.2184; 0.4990 0.2488 0.2201; 0.3337 0.1767 0.4754; 0.5115 0.4130 0.4858; 0.3335 0.9993 0.7205; 0.5012 0.2538 0.7205; 0.3345 0.1675 0.9634; 0.4996 0.4163 0.9520; 0.3350 0.4989 0.2221; 0.4925 0.7539 0.2181; 0.3330 0.6741 0.4759; 0.5089 0.9146 0.4689; 0.3399 0.4972 0.7159; 0.5011 0.7506 0.7221; 0.3333 0.6642 0.9625; 0.4989 0.9163 0.9701; 0.6671 0.0004 0.2162; 0.8345 0.2480 0.2189; 0.6671 0.1656 0.4732; 0.8320 0.4159 0.4761; 0.6667 0.9994 0.7234; 0.8331 0.2498 0.7209; 0.6645 0.1677 0.9665; 0.8317 0.4173 0.9637; 0.6658 0.4894 0.2185; 0.8406 0.7542 0.2192; 0.6682 0.6633 0.4748; 0.8332 0.9161 0.4706; 0.6623 0.4986 0.7215; 0.8336 0.7505 0.7205; 0.6664 0.6644 0.9654; 0.8331 0.9170 0.9691"}}, "run_times": ["one route's r²SCAN+rVV10 relaxations and elastic bands in our DFT code, with starts and steps from PET-MAD (96 atoms): 1,097 s on 8 vCPUs (Intel Xeon 6975P-C).", "a search for paths with PET-MAD, and its r²SCAN+rVV10 saddles in our DFT code, 2 runs (96 atoms): 2,015 to 5,795 s each on 16 vCPUs (Intel Xeon 6975P-C, Intel Xeon Platinum 8488C).", "r²SCAN+rVV10 single points in our DFT code, with a search for lower electronic states and Bader charges (96 atoms): 823 s on 8 vCPUs (AMD EPYC 9755).", "the phases, bands and saddle relaxed again in r²SCAN, in our DFT code, with steps from PET-MAD (96 atoms): 799 s on 8 vCPUs (Intel Xeon 6975P-C).", "r²SCAN single points in our DFT code, with a search for lower electronic states (96 atoms): 449 s on 8 vCPUs (AMD EPYC 9755).", "the phases, bands and saddle relaxed again in PBEsol, in our DFT code, with steps from PET-MAD (96 atoms): 523 s on 8 vCPUs (AMD EPYC 9755).", "PBEsol single points in our DFT code, with a search for lower electronic states (96 atoms): 106 s on 8 vCPUs (AMD EPYC 9755).", "the phases, bands and saddle relaxed again in LDA, in our DFT code, with steps from PET-MAD (96 atoms): 531 s on 8 vCPUs (Intel Xeon 6975P-C).", "LDA single points in our DFT code, with a search for lower electronic states (96 atoms): 121 s on 8 vCPUs (AMD EPYC 9755).", "HSE06 single points in our DFT code, with a search for lower electronic states (96 atoms): 62 s on one H100.", "r²SCAN+rVV10 single points in our DFT code, with a search for lower electronic states and Berry phases (96 atoms): 623 s on 8 vCPUs (AMD EPYC 9755).", "r²SCAN single points in our DFT code, with a search for lower electronic states and Berry phases (96 atoms): 480 s on 8 vCPUs (AMD EPYC 9755).", "PBEsol single points in our DFT code, with a search for lower electronic states and Berry phases (96 atoms): 180 s on 8 vCPUs (AMD EPYC 9755).", "LDA single points in our DFT code, with a search for lower electronic states and Berry phases (96 atoms): 162 s on 8 vCPUs (AMD EPYC 9755)."]}